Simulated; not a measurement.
{"formula": "HgC4N2H4Cl2", "space_group": "Imma", "property": "lattice thermal conductivity", "of": {"temperature_K": 300}, "method": {"name": "the phonons' Boltzmann equation by relaxation times, with three-phonon and isotope scattering, and wave-like tunnelling between branches, on forces from r²SCAN+rVV10", "program": "The DFT code and phono3py 4.13, with our own scripts for the force constants", "known_error": "In our tests near 300 K, some in PBEsol, crystals that were too anharmonic for this method or had imaginary modes came out at 0.3 to 4 times the measured value."}, "notes": ["Hydrogen's zero-point motion is large, and its effect on the force constants is left out.", "Wavevectors q are in the reciprocal axes of the conventional cell.", "The values leave out spin–orbit coupling.", "The remaining notes are on the crystal's structure and ground state.", "Another structure of this formula may hold other molecules, as an isomer does, and then isn't a form of the same compound.", "The gap in r²SCAN+rVV10 is typically 20 to 30% too narrow, by our tests."], "caution": "Some of these results are doubtful; see the notes after them.", "structure": {"cell": {"a": 7.142, "b": 7.239, "c": 12.899}, "sites": [["Hg", "4c", 0.25, 0.25, 0.25], ["C", "8i", 0.0964, 0.25, 0.5979], ["C", "8i", 0.1868, 0.25, 0.5022], ["N", "8i", 0.0923, 0.25, 0.4137], ["H", "8i", 0.1769, 0.25, 0.6688], ["H", "8i", 0.1622, 0.25, 0.0052], ["Cl", "8h", 0, 0.0044, 0.1749]], "relaxed_in": "r²SCAN+rVV10", "starting_structure": "a measured one from the Crystallography Open Database"}, "values": {"conductivity_W_per_m_K": null}, "ground_state": {"method": "r²SCAN+rVV10", "program": "dft", "energy_above_hull_meV_per_atom": 312, "magnetic_order": "none"}, "notes_on_the_results": {"notes": ["The conductivity isn't settled, since the fitted force constants give imaginary phonons, among them one of 5i cm⁻¹ at q = (0, 1/6, 0) (in the Brillouin zone of Imma), moving the atoms mostly along a, with 53% of its kinetic energy on Hg, 19% on Cl and 17% on C, which may be the fit's error or a real instability.", "With the imaginary modes simply left out, phono3py gives 0.69 W/(m K) at 300 K, as a mean over directions, with principal values from 0.36 to 1.2. That is by relaxation times and tunnelling, and without four-phonon scattering. It may be far off, and counts as no value. In our test in DFT, five real crystals with modes of up to 110i cm⁻¹ came out at 0.3 to 1.9 times their measured conductivities.", "In its harmonic spectrum, by frozen waves, a mode at Γ or on the zone's boundary is too soft, beside the calculation's noise, to be sure of its frequency or that it's real.", "The remaining notes are on the crystal's structure and ground state.", "Its volume ends 5% smaller than in the measured structure from which it began. The calculation leaves out thermal and zero-point expansion.", "Another structure of this formula, a measured one (COD 2203719) in space group C2/m, lies 53 meV per atom below the crystal."]}, "run_times": {"this_property": ["Drawing of randomly displaced supercells: 3 s on 4 vCPUs (AMD EPYC).", "r²SCAN+rVV10 single point, 56 runs: from 5 s (78 atoms, 4 k-points) to 30 s (130 atoms, 9 k-points) on 16 vCPUs, summing to 10 min.", "r²SCAN+rVV10 single point, 2 runs (78 atoms, 2 k-points): 9 s each on 4 vCPUs (Intel Xeon).", "r²SCAN DFPT permittivity and Born charges with their ground state (26 atoms, 72 k-points, further k-points of its own for the field's response): 9 s on 16 vCPUs (AMD EPYC).", "phono3py, harmonic phonons, after a fit of force constants to given forces (26 atoms, 210 q-points): 93 s on 16 vCPUs (AMD EPYC).", "phono3py, phonon Boltzmann transport by relaxation times with three-phonon scattering, after a fit of force constants to given forces (26 atoms, 210 q-points): 3.4 min on 16 vCPUs (AMD EPYC).", "Together these used 4.1 vCPU-hours."]}}